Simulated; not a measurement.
{"formula": "BiTiBO5", "space_group": "C2/c", "property": "dielectric response", "method": {"name": "r²SCAN perturbation theory, at 0 K", "program": "dft", "known_error": "In our tests of r²SCAN on salts of Pb or Bi, without spin–orbit coupling, no electronic permittivity under 10 was compared with a measurement."}, "notes": ["The indices and the reflectance, at normal incidence, hold well below the gap and above the vibrations, and the polarisability is by Clausius and Mossotti's relation. A single permittivity is a mean over directions, and the single index and the reflectance follow from the mean electronic permittivity. The principal indices are listed lowest first, and the birefringence is their spread.", "Tensors have x along a and y in the plane of a and b, and a Born tensor is that of the atom at its site's listed position, with a row for each direction of the field. An element's sites are numbered in the structure's order.", "The listed frequencies are harmonic, at Γ and transverse, with each degenerate set given once, and a negative one is imaginary. Stability away from Γ wasn't calculated."], "caution": "Some of these results are doubtful; see the notes after them.", "values": {"static_permittivity": null, "electronic_permittivity": 6.08, "ionic_permittivity": null, "refractive_index": 2.47, "principal_refractive_indices": [2.42, 2.475, 2.505], "birefringence": 0.084, "reflectance_below_the_gap": 0.179, "electronic_polarisability_Å3_per_formula_unit": 13.0, "static_permittivity_tensor": null, "electronic_permittivity_tensor": [[5.91, 0, 0.13], [0, 6.12, 0], [0.13, 0, 6.22]], "born_charges_e": [{"site": "Bi", "mean": 5.01, "tensor": [[4.67, 0, 0.88], [0, 5.92, 0], [1.13, 0, 4.44]]}, {"site": "Ti", "mean": 6.27, "tensor": [[6.11, -0.55, -0.55], [-0.68, 5.1, 0.5], [-0.5, 1.78, 7.59]]}, {"site": "B", "mean": 3.18, "tensor": [[2.96, 0, 0], [0, 3.75, 0], [-0.62, 0, 2.84]]}, {"site": "O1", "mean": -3.44, "tensor": [[-1.86, 0, 1.75], [0, -2.94, 0], [1.81, 0, -5.5]]}, {"site": "O2", "mean": -2.76, "tensor": [[-2.69, 0.31, -0.06], [0.37, -3.09, -0.64], [0.01, -0.35, -2.49]]}, {"site": "O3", "mean": -2.76, "tensor": [[-3.25, -0.51, -0.98], [-0.38, -2.83, -0.01], [-0.92, -0.05, -2.19]]}], "infrared_active_frequencies_cm-1": [-72, -31, 84, 154, 217, 243, 246, 257, 259, 276, 297, 393, 395, 456, 482, 532, 567, 581, 601, 618, 756, 779, 788, 812], "permittivity_that_each_adds": null, "other_optical_frequencies_cm-1": [-39, 90, 109, 123, 215, 276, 323, 347, 355, 358, 435, 456, 485, 572, 598, 644, 773, 779, 783, 824, 925], "highest_polar_longitudinal_frequency_cm-1": 953}, "structure": {"cell": {"a": 6.373, "b": 8.538, "c": 6.892, "beta": 112.89}, "sites": [["Bi", "4e", 0, 0.3402, 0.25], ["Ti", "4a", 0, 0, 0], ["B", "4e", 0, 0.6821, 0.25], ["O", "4e", 0, 0.0747, 0.25], ["O", "8f", 0.0947, 0.2174, 0.6239], ["O", "8f", 0.1766, 0.4235, 0.903]], "relaxed_in": "r²SCAN", "starting_structure": "a calculated one from the Alexandria database"}, "ground_state": {"method": "r²SCAN", "program": "dft", "energy_above_hull_meV_per_atom": 92, "magnetic_order": "none"}, "notes_on_the_results": {"notes": ["The static permittivity is too unsure to count as a result. A vibration at Γ is imaginary, at 72i cm⁻¹, so in r²SCAN the crystal would distort, unless zero-point motion or heat holds it. The ions' response holds only at a minimum. Moving the atoms along the vibration at 72i cm⁻¹ would lower the space group to Cc. From the electrons and the real vibrations alone, the static permittivity would be 41.6 along b, and from 27.3 to 28.2 in the plane of a and c, with a mean of 32.4. That leaves out a polar vibration that came out imaginary or at zero, so a real crystal's value may be far higher for a field along that vibration's dipole.", "The lowest optical vibration's kinetic energy is 46% O, 29% Bi and 22% Ti, and the highest one's 75% O and 24% B.", "By site, the lowest vibration's kinetic energy is 29% Bi, 22% Ti, 20% O3 and 17% O1.", "The structure's symmetry forbids piezoelectricity.", "The remaining notes are on the crystal's structure and ground state.", "Without spin–orbit coupling, a wide gap in r²SCAN of an oxide of Bi is typically within about 10% of the measured edge of absorption."]}, "run_times": {"this_property": ["r²SCAN DFPT Γ-point phonons, permittivity and Born charges with their ground state (16 atoms, 100 k-points, further k-points of its own for the field's response): 49 s on 16 vCPUs (Intel Xeon)."]}}